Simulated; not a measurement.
{"defect": "Si in place of Ti", "place": "in the electrode's outer plane at interface 1", "stack": "monoclinic HfO₂(010) between TiN(001) electrodes", "series": ["The electrode's outermost Ti site at interface 1, in a stack of monoclinic HfO₂(010) between TiN(001) electrodes, by what takes it", "Si in place of Ti, in a stack of monoclinic HfO₂(010) between TiN(001) electrodes, by its depth"], "model": "The clean cell has 288 atoms and an area of 107 Å², with sides of 10.6 and 10.7 Å. It repeats the electrode and the oxide with no vacuum, so it's a shorted capacitor with two interfaces, whose outer planes of metal are 21.5 Å apart. The electrode is 5 atomic planes of rock-salt TiN(001). It's strained by +2.5% and −3.0% in the plane, to fit the oxide, which has r²SCAN's lattice. The oxide has its exact formula, with no further oxygen for the electrode. From interface 1 to 2, its planes of 8 cations have 12, 12, 16, 16, 16, 16, 13 and 11 O atoms before, between and after them. The electrode has drawn O outwards, so that the oxide's outer layers are rebuilt and have O vacancies of their own. The learned potential PET-MAD annealed its faces from 2200 K, with springs that kept the electrode whole and the layers from mixing. r²SCAN took the lowest of 3 such stacks, tried 14 local disturbances on it (none of the last round lowered it by over 0.06 eV), and relaxed its atoms and period. It is one model, and a real interface has many structures. ", "method": "Plane-wave PAW DFT, with waves that fade out about a cutoff of 510 eV and end at 561, a shifted 2×2×1 k-mesh and 0.2 eV of Gaussian smearing, extrapolated to none. The meta-GGA r²SCAN relaxed all the atoms. The screened hybrid HSE06, the meta-GGA LAK and the GGA PBEsol are single points on its structures. Each functional's last run had a search for lower electronic states, and a free spin unless a note says otherwise. A hybrid gives the oxide the widest gap of these, and is the least suited to the metal. The learned potential PET-MAD relaxed 15 starts at this site. r²SCAN relaxed 3 of the resulting forms. Before r²SCAN's lowest form was chosen, another learned potential relaxed 64 distortions of the best so far, which gave no new form to try. The lattice is the clean stack's. Every formation energy includes r²SCAN's step to a 4×4×1 mesh, which is −0.02 eV. The oxide's band edges are its bulk's in the same functional, lined up by the potential at its inner atoms. The cell is neutral, so any charge on the defect comes from the electrodes, whose Fermi level sets it. Every value is for this cell's 9.4 × 10¹³ defects per cm², with no correction to a lone defect. Inside the oxide that density favours smaller charges, lowers a positive defect's levels and raises a negative one's. No value has vibrations or temperature.", "known_errors": "Against 10 measured barriers for electrons, in stacks with stoichiometric interfaces, HSE06 was 1.34 eV off on average (42% of their size), mostly too low. That failed our check, as it did no better between like cases than predicting no change. Against 8 measured barriers for electrons, in stacks with oxidised interfaces, HSE06 was 0.80 eV off on average (25% of their size), mostly too low. That failed our check, as it did no better between like cases than predicting no change. A defect's shift of the barrier had the measured sign in 9 of 9 cases in HSE06, as a median over sites, though 7 of those medians were under 0.1 eV. No formation energy or size of a shift was checked. Where this model's barriers differ from a real gate's, a defect inside the oxide can take another charge there, and its energy differs by about its charge times that. In r²SCAN, doubling the cell's area (at one k-point) lowered the formation energies of charged defects inside the oxide by 0.07 to 0.21 eV in HfO₂ (four cases, averaging 3.5% of their mean size) and by 0.4 to 0.5 eV in SiO₂ (three, 23%). It moved two in amorphous Al₂O₃ by −0.1 and +0.7 eV, the second of which had rebuilt the small cell's glass, and two at an interface by up to 0.06 eV. A harder search, from other random starts, agreed within 0.02 eV in 22 of 23 sampled cases, and lowered one O vacancy in a glass by 1.4 eV (23%). Both used only PET-MAD. Further starts from another learned potential lowered 5 of 50 cases by over 0.1 eV, by a median of 0.4 eV (19%) and up to 4.8, and the method says whether this case had those. No search annealed, so a lower form can still be missed, above all in a glass.", "notes": ["The clean oxide has filled states of its own in its gap, 0.6 eV under the Fermi level in r²SCAN."], "conventions": "A formation energy exchanges atoms with Si and hcp Ti. A solid element has its r²SCAN structure and no spin, and a hybrid's energy for a metal is a doubtful zero. Edges and peaks count from the Fermi level, and the near atoms' places from the defect, with z rising through the oxide from interface 1 to 2. The barrier runs from the Fermi level to the oxide's conduction edge. The bands' shift fades towards a far electrode because the two are shorted. The barrier's shift follows that of the bands back to the nearer interface, and a positive one raises the electrode's effective work function.", "the_site_in_the_clean_stack_in_r²SCAN": [{"atom": "Ti113", "bonds_angstrom": ["O 2.05", "N 2.07", "N 2.08", "N 2.14", "N 2.15", "N 2.23"], "bader_charge": 1.97}], "formation_energy_eV": {"HSE06": 3.65, "LAK": 3.72, "r²SCAN": 3.63, "PBEsol": 3.34}, "shift_of_that_barrier_eV": {"HSE06": -0.1, "LAK": -0.09, "r²SCAN": -0.09, "PBEsol": -0.08}, "agreement_of_the_functionals": {"formation_energy": "the same sign in all, with a spread of 0.38 eV, or 11% of its mean size", "shift_of_the_barrier": "the same sign in all, with a spread of 0.02 eV, or 22% of its mean size"}, "relaxed_structure": {"r²SCAN": {"bonds_angstrom": {"Si289": {"O123": 1.68, "N109": 1.78, "N108": 1.82, "N102": 1.88}}, "largest_move_of_a_host_atom_angstrom": {"within 5 Å": 0.4, "beyond": 0.04}, "near_atoms_angstrom": {"Si289": [0.0, 0.0, 0.0], "O123": [-0.19, 0.39, 1.63], "N109": [-0.22, -1.71, -0.47], "N108": [1.76, 0.01, -0.46], "N102": [-1.7, 0.63, -0.5], "N101": [0.41, 2.5, -0.42], "N81": [0.1, 0.33, -2.72], "Ti114": [-2.33, -1.37, -0.59], "Ti120": [1.9, -2.11, -0.55], "Ti112": [2.33, 1.97, -0.55], "O128": [-2.33, -1.5, 1.49], "Ti94": [-0.19, -1.73, -2.65], "Ti105": [-1.58, 2.84, -0.57], "Ti87": [-1.9, 0.73, -2.62], "Hf129": [0.21, 2.4, 2.29], "Ti93": [2.1, -0.07, -2.59], "Hf136": [-2.35, 0.21, 2.42]}}}, "other_minima_without_the_electronic_search": {"r²SCAN": [{"eV_higher": 0.11, "bonded_to": "three N and one O"}]}, "electrons": {"HSE06": {"oxide_edges_nearest_the_defect_in_the_clean_stack_eV": {"valence": -4.67}, "bader_charges": {"Si289": 3.09, "O123": -1.55, "N109": -2.01, "N108": -1.95, "N102": -1.97}, "their_changes_from_the_clean_stack": {"O123": -0.2, "N109": -0.25, "N108": -0.21, "N102": -0.19}, "spin_on_the_near_atoms_muB": 0.0, "shift_of_the_oxide's_bands_eV_by_distance_from_that_interface": {"5 Å": -0.08, "8 Å": -0.06, "11 Å": -0.04, "14 Å": -0.03, "17 Å": -0.01}}, "LAK": {"oxide_edges_nearest_the_defect_in_the_clean_stack_eV": {"valence": -3.98}, "bader_charges": {"Si289": 3.16, "O123": -1.56, "N109": -2.03, "N108": -1.98, "N102": -2.0}, "their_changes_from_the_clean_stack": {"O123": -0.21, "N109": -0.26, "N108": -0.21, "N102": -0.2}, "spin_on_the_near_atoms_muB": 0.0, "shift_of_the_oxide's_bands_eV_by_distance_from_that_interface": {"5 Å": -0.07, "8 Å": -0.06, "11 Å": -0.04, "14 Å": -0.03, "17 Å": -0.01}}, "r²SCAN": {"oxide_edges_nearest_the_defect_in_the_clean_stack_eV": {"valence": -3.81}, "bader_charges": {"Si289": 3.11, "O123": -1.54, "N109": -1.98, "N108": -1.92, "N102": -1.95}, "their_changes_from_the_clean_stack": {"O123": -0.22, "N109": -0.27, "N108": -0.22, "N102": -0.2}, "spin_on_the_near_atoms_muB": 0.0, "shift_of_the_oxide's_bands_eV_by_distance_from_that_interface": {"5 Å": -0.07, "8 Å": -0.06, "11 Å": -0.04, "14 Å": -0.03, "17 Å": -0.01}}, "PBEsol": {"oxide_edges_nearest_the_defect_in_the_clean_stack_eV": {"valence": -3.33}, "bader_charges": {"Si289": 2.98, "O123": -1.48, "N109": -1.88, "N108": -1.82, "N102": -1.84}, "their_changes_from_the_clean_stack": {"O123": -0.22, "N109": -0.27, "N108": -0.22, "N102": -0.2}, "spin_on_the_near_atoms_muB": 0.0, "shift_of_the_oxide's_bands_eV_by_distance_from_that_interface": {"5 Å": -0.06, "8 Å": -0.05, "11 Å": -0.03, "14 Å": -0.02, "17 Å": -0.01}}}, "run_times": ["search of the defect's forms with the learned potential PET-MAD (288 atoms): 322 s on 16 vCPUs (AMD EPYC).", "relaxation with r²SCAN, 4 runs (288 atoms): 193 to 1,229 s each on 16 vCPUs (AMD EPYC, Intel Xeon, Intel Xeon 6975P-C).", "single point with r²SCAN, 4 runs (288 atoms): 371 to 2,598 s each on 32 vCPUs (AMD EPYC, AMD EPYC 9755).", "relaxations with a learned potential, and not DFT (288 atoms): 19 s on one shared H100.", "single point with HSE06 (288 atoms): 215 s on one H200.", "run in the DFT code that needed a larger machine (288 atoms): 2,534 s on 60 vCPUs (AMD EPYC).", "single point with HSE06 (288 atoms): 617 s on one H100.", "single point with LAK, 2 runs (288 atoms): 1,003 to 1,742 s each on 32 vCPUs (Intel Xeon).", "single point with PBEsol, 2 runs (288 atoms): 452 to 1,550 s each on 32 vCPUs (AMD EPYC, Intel Xeon)."]}